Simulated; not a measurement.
{"formula": "Mg2NiPd9", "space_group": "P4/mmm", "property": "relaxed structure and formation energy", "method": {"name": "r²SCAN", "program": "dft", "known_error": "On magnetic metals in our tests, it missed measured formation enthalpies by 0.08 eV per atom and volumes by 2% on average. Its competing phases and elements may have used any of our builds. Put on one zero, their energies agreed within 0.13 meV per atom in nine of ten, but about one magnetic run in fifty ended in another state."}, "notes": ["A learned potential took the relaxation's first steps, and DFT finished it. No distortion of lower symmetry was looked for, except any that an order of spins or orbitals brings, so the crystal may be unstable against one.", "The hull is built from a list of measured and predicted phases of these elements, in the same method. Most of those were relaxed by a learned potential and then loosely by DFT, which in a few left the potential's cell as it was.", "In our tests the cohesive energies of 22 transition metals missed by 0.4 eV per atom on average, and a compound carries its elements' errors in proportion.", "The states at the Fermi level are averaged over about 0.1 eV.", "A label such as Pd1 counts that element's sites, in the structure's order.", "The formation energy is relative to hcp Mg, ferromagnetic fcc Ni and fcc Pd (ferromagnetic in r²SCAN, unlike the real metal; the moments lower that metal by about 10 meV per Pd atom).", "Our list of phases has no other structure of this formula, so none was compared.", "r²SCAN can give a metal moments that are too large, or that the real one lacks, and can choose the wrong order."], "structure": {"cell": {"a": 3.895, "c": 11.694}, "sites": [["Mg", "2g", 0, 0, 0.3308], ["Ni", "1a", 0, 0, 0], ["Pd", "1c", 0.5, 0.5, 0], ["Pd", "2e", 0, 0.5, 0.5], ["Pd", "2h", 0.5, 0.5, 0.3294], ["Pd", "4i", 0, 0.5, 0.1589]], "relaxed_in": "r²SCAN", "before_relaxation": {"source": "a calculated one from the Alexandria database", "space_group": "P4/mmm", "cell": {"a": 3.934, "c": 11.832}, "sites": [["Mg", "2g", 0, 0, 0.331], ["Ni", "1a", 0, 0, 0], ["Pd", "1c", 0.5, 0.5, 0], ["Pd", "2e", 0, 0.5, 0.5], ["Pd", "2h", 0.5, 0.5, 0.3298], ["Pd", "4i", 0, 0.5, 0.1597]]}}, "values": {"formation_energy_eV_per_atom": -0.298, "energy_above_hull_meV_per_atom": 31, "cohesive_energy_eV_per_atom": 4.05, "band_gap_eV": 0.0, "states_at_fermi_level_per_eV_per_atom": 0.97, "unenhanced_sommerfeld_coefficient_mJ_per_K2_per_mol_of_atoms": 2.28, "density_g_per_cm3": 9.97, "volume_Å3_per_atom": 14.78, "magnetic_order": "ferromagnetic", "kind_of_order_is_decided_in_this_method": true, "net_moment_μB_per_formula_unit": 2.21, "dimensions_of_bonding": 3, "is_polar": false, "nearest_neighbours_Å": {"Ni–Pd": 2.69, "Pd–Pd": 2.69, "Mg–Pd": 2.75}, "neighbours": {"Mg": "12 Pd (4 at 2.75, 4 at 2.78 and 4 at 2.80 Å) [cuboctahedron]", "Ni": "12 Pd (8 at 2.69 and 4 at 2.75 Å) [cuboctahedron]", "Pd1": "8 Pd at 2.69 Å and 4 Ni at 2.75 Å [cuboctahedron]", "Pd2": "8 Pd (4 at 2.75 and 4 at 2.79 Å) and 4 Mg at 2.78 Å [cuboctahedron]", "Pd3": "4 Mg at 2.75 Å and 8 Pd at 2.79 Å [cuboctahedron]", "Pd4": "2 Ni at 2.69 Å, 8 Pd (2 at 2.69, 4 at 2.75 and 2 at 2.79 Å) and 2 Mg at 2.80 Å [cuboctahedron]"}, "shortest_distances_of_other_pairs_Å": {"Mg–Ni": 3.87, "Mg–Mg": 3.89, "Ni–Ni": 3.89}, "lowest_mixture_of_other_formulas": [{"formula": "MgPd5", "space_group": "Cmmm", "share_of_atoms": 0.75, "formation_energy_eV_per_atom": -0.334, "structure_is_from": "Alexandria"}, {"formula": "MgPd3", "space_group": "I4/mmm", "share_of_atoms": 0.167, "formation_energy_eV_per_atom": -0.471, "structure_is_from": "the Materials Project"}, {"formula": "Ni", "share_of_atoms": 0.083}], "energy_above_that_mixture_meV_per_atom": 31}, "run_times": {"relaxation_and_ground_state": ["The learned potential PET-OMat, first guess at the structure, which DFT may not use (12 atoms): 9 s on 4 vCPUs (AMD EPYC).", "r²SCAN single point, 5 runs (12 atoms, spin-polarised): from 44 s (50 k-points) to 1.9 min (256 k-points, light settings) on 4 vCPUs (AMD EPYC), summing to 5.8 min.", "r²SCAN single point, 4 runs (spin-polarised): from 35 s (12 atoms, 486 k-points) to 70 s (12 atoms, 800 k-points) on 16 vCPUs (AMD EPYC), summing to 3.1 min.", "r²SCAN relaxation, 2 runs (12 atoms, spin-polarised): 75 s (196 k-points, 6 steps) and 2.1 min (800 k-points, 5 steps) on 16 vCPUs (AMD EPYC).", "r²SCAN single point (12 atoms, 243 k-points, light settings): 18 s on 4 vCPUs (AMD EPYC).", "r²SCAN single point, 6 runs (spin-polarised): from 17 s (24 atoms, 100 k-points, light settings) to 3.6 min (48 atoms, 200 k-points) on 16 vCPUs (AMD EPYC), summing to 7.1 min.", "r²SCAN relaxation, 2 runs (spin-polarised): 28 s (24 atoms, 100 k-points, 4 steps) and 4.1 min (48 atoms, 50 k-points, 6 steps) on 16 vCPUs (AMD EPYC).", "r²SCAN single point with band energies (12 atoms, 800 k-points, bands at 126 k-points, spin-polarised): 71 s on 16 vCPUs (AMD EPYC).", "Together these used 5.6 vCPU-hours."]}}